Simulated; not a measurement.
{"material": "amorphous Nb₀.₈Si₀.₂O₂.₀₆N₀.₂₃ on GaN", "family": "amorphous insulators on GaN and silicon carbide", "design": {"channel": "GaN", "host": "Nb", "guest": "Si", "share": 0.2, "nitrogen": 0.1}, "what": "one periodic stack of amorphous Nb₀.₈Si₀.₂O₂.₀₆N₀.₂₃ and GaN(0001), with two interfaces", "formula": "Ga120Nb27H18N129O77Si7", "method": "Quenched from the melt with the learned potential PET-MAD, and partly relaxed in r²SCAN with the channel's inner planes held. The barriers use this stack's line-up, HSE06 edges for the channel, and dielectric-dependent PBE0 edges for the vibrating glass. The channel is two mirrored halves, whose backs are capped with hydrogen and face each other across a gap.", "check_against_measurements": {"summary": "Barriers for holes were compared with 18 photoemission values from three groups, mostly of simple oxides on GaN. A change of insulator within one group's values was 0.63 eV off, against 1.03 eV for predicting no change, but among the metal oxides alone it was hardly better than predicting no change. Barriers for electrons failed the same check (1.6 eV off, no better than no change), and oxynitrides, the interface's own dipole and the other properties are unchecked.", "properties": {"barrier for holes": {"bar": "missed, with an error in a change of 0.63 eV, where 0.5 was allowed and predicting no change gives 1.03", "least_change_taken_as_resolved": "0.65 eV"}}, "failed": {"barrier for electrons": "an error in a change of 1.63 eV, against a bar of 0.50 and 1.60 for predicting no change"}}, "known_limit": "Against 12 measured cases on GaN and SiC, ten of this method's conduction edges were within about 0.8 eV, as often high as low. MgO's was about 3 eV too low, and that of an oxide of Al and Ti 1.5 eV too high. So a change in the barrier for electrons between insulators was no better than predicting none.", "caveats": ["By our own rule, a cell is partly crystallised if its cations' strongest Bragg peak is over half a perfect crystal's. Glassy ones have 0.15 to 0.4 of it, and some lie between.", "The hybrid's gaps of these glasses can miss those of real films by about 2 eV either way. Silica's is 9.9 eV against a measured 8.9 (Afanas'ev and Stesmans, 2000), and MgO's barriers on GaN are 2.3 eV for holes and 0.1 for electrons, against a measured 1.2 and 2.8 (Supardan and colleagues, 2019)."], "quench_ps": 13.8, "partly_crystallised": false, "strongest_bragg_peak_of_the_cations": 0.234, "barriers_ev": {"electrons": 0.635, "holes": 1.049}, "r2scan_gap_at_one_k_point_ev": 2.175, "largest_force_left_ev_angstrom": 0.102, "structure_from_learned_potential": {"lattice_angstrom": [[9.567, 5.524, 0.0], [-9.567, 5.524, 0.0], [0.0, 0.0, 48.515]], "sites_fractional": [["Ga", 0.9973, 0.5005, 0.5762], ["Ga", 0.1647, 0.8403, 0.5794], ["Ga", 0.9917, 0.9946, 0.5794], ["Ga", 0.1616, 0.3387, 0.5788], ["Ga", 0.3339, 0.6688, 0.5805], ["Ga", 0.3306, 0.1628, 0.5731], ["Ga", 0.4947, 0.4971, 0.5778], ["Ga", 0.6645, 0.8298, 0.5799], ["Ga", 0.5012, 0.0077, 0.5778], ["Ga", 0.6666, 0.3326, 0.5772], ["Ga", 0.8299, 0.6647, 0.5749], ["Ga", 0.8279, 0.1704, 0.5792], ["N", 0.1681, 0.6727, 0.5667], ["N", 0.3316, 0.9985, 0.5637], ["N", 0.1621, 0.1668, 0.5677], ["N", 0.3293, 0.5007, 0.5649], ["N", 0.5001, 0.8364, 0.567], ["N", 0.4971, 0.3311, 0.5651], ["N", 0.6613, 0.6637, 0.5644], ["N", 0.8291, 0.0005, 0.5667], ["N", 0.6662, 0.1693, 0.5631], ["N", 0.832, 0.5, 0.5629], ["N", 0.9974, 0.8339, 0.5644], ["N", 0.995, 0.3323, 0.5643], ["Ga", 0.1677, 0.6681, 0.5256], ["Ga", 0.3335, 0.9985, 0.5239], ["Ga", 0.1646, 0.1668, 0.525], ["Ga", 0.3326, 0.5004, 0.525], ["Ga", 0.5002, 0.8335, 0.5258], ["Ga", 0.5013, 0.3343, 0.5243], ["Ga", 0.6658, 0.6667, 0.5245], ["Ga", 0.8321, 0.0001, 0.5257], ["Ga", 0.6672, 0.1672, 0.5241], ["Ga", 0.8333, 0.4997, 0.5237], ["Ga", 0.0004, 0.8336, 0.5246], ["Ga", 0.9985, 0.3326, 0.5246], ["N", 0.0, 0.5, 0.5116], ["N", 0.1667, 0.8333, 0.5116], ["N", 0.0, 0.0, 0.5116], ["N", 0.1667, 0.3333, 0.5116], ["N", 0.3333, 0.6667, 0.5116], ["N", 0.3333, 0.1667, 0.5116], ["N", 0.5, 0.5, 0.5116], ["N", 0.6667, 0.8333, 0.5116], ["N", 0.5, 0.0, 0.5116], ["N", 0.6667, 0.3333, 0.5116], ["N", 0.8333, 0.6667, 0.5116], ["N", 0.8333, 0.1667, 0.5116], ["Ga", 0.0, 0.5, 0.4713], ["Ga", 0.1667, 0.8333, 0.4713], ["Ga", 0.0, 0.0, 0.4713], ["Ga", 0.1667, 0.3333, 0.4713], ["Ga", 0.3333, 0.6667, 0.4713], ["Ga", 0.3333, 0.1667, 0.4713], ["Ga", 0.5, 0.5, 0.4713], ["Ga", 0.6667, 0.8333, 0.4713], ["Ga", 0.5, 0.0, 0.4713], ["Ga", 0.6667, 0.3333, 0.4713], ["Ga", 0.8333, 0.6667, 0.4713], ["Ga", 0.8333, 0.1667, 0.4713], ["N", 0.1667, 0.6667, 0.4581], ["N", 0.3333, 1.0, 0.4581], ["N", 0.1667, 0.1667, 0.4581], ["N", 0.3333, 0.5, 0.4581], ["N", 0.5, 0.8333, 0.4581], ["N", 0.5, 0.3333, 0.4581], ["N", 0.6667, 0.6667, 0.4581], ["N", 0.8333, 1.0, 0.4581], ["N", 0.6667, 0.1667, 0.4581], ["N", 0.8333, 0.5, 0.4581], ["N", 0.0, 0.8333, 0.4581], ["N", 1.0, 0.3333, 0.4581], ["Ga", 0.1667, 0.6667, 0.4177], ["Ga", 0.3333, 1.0, 0.4177], ["Ga", 0.1667, 0.1667, 0.4177], ["Ga", 0.3333, 0.5, 0.4177], ["Ga", 0.5, 0.8333, 0.4177], ["Ga", 0.5, 0.3333, 0.4177], ["Ga", 0.6667, 0.6667, 0.4177], ["Ga", 0.8333, 1.0, 0.4177], ["Ga", 0.6667, 0.1667, 0.4177], ["Ga", 0.8333, 0.5, 0.4177], ["Ga", 0.0, 0.8333, 0.4177], ["Ga", 1.0, 0.3333, 0.4177], ["N", 0.0, 0.5, 0.4045], ["N", 0.1667, 0.8333, 0.4045], ["N", 0.0, 0.0, 0.4045], ["N", 0.1667, 0.3333, 0.4045], ["N", 0.3333, 0.6667, 0.4045], ["N", 0.3333, 0.1667, 0.4045], ["N", 0.5, 0.5, 0.4045], ["N", 0.6667, 0.8333, 0.4045], ["N", 0.5, 0.0, 0.4045], ["N", 0.6667, 0.3333, 0.4045], ["N", 0.8333, 0.6667, 0.4045], ["N", 0.8333, 0.1667, 0.4045], ["Ga", 0.0, 0.5, 0.3642], ["Ga", 0.1667, 0.8333, 0.3642], ["Ga", 0.0, 0.0, 0.3642], ["Ga", 0.1667, 0.3333, 0.3642], ["Ga", 0.3333, 0.6667, 0.3642], ["Ga", 0.3333, 0.1667, 0.3642], ["Ga", 0.5, 0.5, 0.3642], ["Ga", 0.6667, 0.8333, 0.3642], ["Ga", 0.5, 0.0, 0.3642], ["Ga", 0.6667, 0.3333, 0.3642], ["Ga", 0.8333, 0.6667, 0.3642], ["Ga", 0.8333, 0.1667, 0.3642], ["N", 0.1667, 0.6667, 0.351], ["N", 0.3333, 1.0, 0.351], ["N", 0.1667, 0.1667, 0.351], ["N", 0.3333, 0.5, 0.351], ["N", 0.5, 0.8333, 0.351], ["N", 0.5, 0.3333, 0.351], ["N", 0.6667, 0.6667, 0.351], ["N", 0.8333, 1.0, 0.351], ["N", 0.6667, 0.1667, 0.351], ["N", 0.8333, 0.5, 0.351], ["N", 0.0, 0.8333, 0.351], ["N", 1.0, 0.3333, 0.351], ["H", 0.3333, 1.0, 0.33], ["H", 0.1667, 0.1667, 0.33], ["H", 0.3333, 0.5, 0.33], ["H", 0.5, 0.8333, 0.33], ["H", 0.6667, 0.6667, 0.33], ["H", 0.6667, 0.1667, 0.33], ["H", 0.8333, 0.5, 0.33], ["H", 0.0, 0.8333, 0.33], ["H", 1.0, 0.3333, 0.33], ["Ga", 0.0013, 0.5068, 0.9994], ["Ga", 0.1703, 0.8384, 0.0036], ["Ga", 0.0062, 0.0087, 0.0001], ["Ga", 0.1712, 0.3388, 0.9991], ["Ga", 0.331, 0.6665, 0.9993], ["Ga", 0.3358, 0.1703, 0.0035], ["Ga", 0.5072, 0.5054, 0.9996], ["Ga", 0.6698, 0.8459, 0.9977], ["Ga", 0.4946, 0.999, 0.9997], ["Ga", 0.6669, 0.3343, 0.9991], ["Ga", 0.8366, 0.6727, 0.9988], ["Ga", 0.8354, 0.1741, 0.002], ["N", 0.1674, 0.6681, 0.0143], ["N", 0.3345, 0.0038, 0.0151], ["N", 0.1694, 0.1742, 0.0145], ["N", 0.3392, 0.5039, 0.0124], ["N", 0.4988, 0.8334, 0.0123], ["N", 0.5045, 0.3384, 0.0137], ["N", 0.6724, 0.6785, 0.0116], ["N", 0.8376, 0.0068, 0.0127], ["N", 0.6614, 0.1654, 0.0132], ["N", 0.8332, 0.5028, 0.0125], ["N", 0.0012, 0.8396, 0.0134], ["N", 0.0072, 0.3431, 0.0132], ["Ga", 0.1667, 0.6658, 0.0539], ["Ga", 0.3341, 0.0004, 0.0546], ["Ga", 0.1665, 0.1678, 0.054], ["Ga", 0.3342, 0.5003, 0.0529], ["Ga", 0.4999, 0.833, 0.0528], ["Ga", 0.5015, 0.3347, 0.0537], ["Ga", 0.6679, 0.669, 0.0525], ["Ga", 0.8337, 0.0003, 0.0532], ["Ga", 0.6651, 0.1664, 0.0534], ["Ga", 0.8335, 0.5003, 0.0529], ["Ga", 0.9995, 0.8341, 0.0535], ["Ga", 0.002, 0.3354, 0.0534], ["N", 0.0, 0.5, 0.0667], ["N", 0.1667, 0.8333, 0.0667], ["N", 0.0, 0.0, 0.0667], ["N", 0.1667, 0.3333, 0.0667], ["N", 0.3333, 0.6667, 0.0667], ["N", 0.3333, 0.1667, 0.0667], ["N", 0.5, 0.5, 0.0667], ["N", 0.6667, 0.8333, 0.0667], ["N", 0.5, 0.0, 0.0667], ["N", 0.6667, 0.3333, 0.0667], ["N", 0.8333, 0.6667, 0.0667], ["N", 0.8333, 0.1667, 0.0667], ["Ga", 0.0, 0.5, 0.1071], ["Ga", 0.1667, 0.8333, 0.1071], ["Ga", 0.0, 0.0, 0.1071], ["Ga", 0.1667, 0.3333, 0.1071], ["Ga", 0.3333, 0.6667, 0.1071], ["Ga", 0.3333, 0.1667, 0.1071], ["Ga", 0.5, 0.5, 0.1071], ["Ga", 0.6667, 0.8333, 0.1071], ["Ga", 0.5, 0.0, 0.1071], ["Ga", 0.6667, 0.3333, 0.1071], ["Ga", 0.8333, 0.6667, 0.1071], ["Ga", 0.8333, 0.1667, 0.1071], ["N", 0.1667, 0.6667, 0.1203], ["N", 0.3333, 1.0, 0.1203], ["N", 0.1667, 0.1667, 0.1203], ["N", 0.3333, 0.5, 0.1203], ["N", 0.5, 0.8333, 0.1203], ["N", 0.5, 0.3333, 0.1203], ["N", 0.6667, 0.6667, 0.1203], ["N", 0.8333, 1.0, 0.1203], ["N", 0.6667, 0.1667, 0.1203], ["N", 0.8333, 0.5, 0.1203], ["N", 0.0, 0.8333, 0.1203], ["N", 1.0, 0.3333, 0.1203], ["Ga", 0.1667, 0.6667, 0.1606], ["Ga", 0.3333, 1.0, 0.1606], ["Ga", 0.1667, 0.1667, 0.1606], ["Ga", 0.3333, 0.5, 0.1606], ["Ga", 0.5, 0.8333, 0.1606], ["Ga", 0.5, 0.3333, 0.1606], ["Ga", 0.6667, 0.6667, 0.1606], ["Ga", 0.8333, 1.0, 0.1606], ["Ga", 0.6667, 0.1667, 0.1606], ["Ga", 0.8333, 0.5, 0.1606], ["Ga", 0.0, 0.8333, 0.1606], ["Ga", 1.0, 0.3333, 0.1606], ["N", 0.0, 0.5, 0.1738], ["N", 0.1667, 0.8333, 0.1738], ["N", 0.0, 0.0, 0.1738], ["N", 0.1667, 0.3333, 0.1738], ["N", 0.3333, 0.6667, 0.1738], ["N", 0.3333, 0.1667, 0.1738], ["N", 0.5, 0.5, 0.1738], ["N", 0.6667, 0.8333, 0.1738], ["N", 0.5, 0.0, 0.1738], ["N", 0.6667, 0.3333, 0.1738], ["N", 0.8333, 0.6667, 0.1738], ["N", 0.8333, 0.1667, 0.1738], ["Ga", 0.0, 0.5, 0.2141], ["Ga", 0.1667, 0.8333, 0.2141], ["Ga", 0.0, 0.0, 0.2141], ["Ga", 0.1667, 0.3333, 0.2141], ["Ga", 0.3333, 0.6667, 0.2141], ["Ga", 0.3333, 0.1667, 0.2141], ["Ga", 0.5, 0.5, 0.2141], ["Ga", 0.6667, 0.8333, 0.2141], ["Ga", 0.5, 0.0, 0.2141], ["Ga", 0.6667, 0.3333, 0.2141], ["Ga", 0.8333, 0.6667, 0.2141], ["Ga", 0.8333, 0.1667, 0.2141], ["N", 0.1667, 0.6667, 0.2273], ["N", 0.3333, 1.0, 0.2273], ["N", 0.1667, 0.1667, 0.2273], ["N", 0.3333, 0.5, 0.2273], ["N", 0.5, 0.8333, 0.2273], ["N", 0.5, 0.3333, 0.2273], ["N", 0.6667, 0.6667, 0.2273], ["N", 0.8333, 1.0, 0.2273], ["N", 0.6667, 0.1667, 0.2273], ["N", 0.8333, 0.5, 0.2273], ["N", 0.0, 0.8333, 0.2273], ["N", 1.0, 0.3333, 0.2273], ["H", 0.3333, 1.0, 0.2484], ["H", 0.1667, 0.1667, 0.2484], ["H", 0.3333, 0.5, 0.2484], ["H", 0.5, 0.8333, 0.2484], ["H", 0.6667, 0.6667, 0.2484], ["H", 0.6667, 0.1667, 0.2484], ["H", 0.8333, 0.5, 0.2484], ["H", 0.0, 0.8333, 0.2484], ["H", 1.0, 0.3333, 0.2484], ["O", 0.0529, 0.2148, 0.819], ["Nb", 0.6313, 0.9048, 0.6796], ["O", 0.6458, 0.2174, 0.6586], ["Nb", 0.1265, 0.9197, 0.8945], ["O", 0.221, 0.497, 0.8511], ["O", 0.9817, 0.5115, 0.6146], ["O", 0.9059, 0.6607, 0.7652], ["O", 0.0149, 0.1194, 0.7019], ["O", 0.6993, 0.3718, 0.6139], ["O", 0.7149, 0.1053, 0.9204], ["O", 0.9187, 0.8679, 0.8108], ["O", 0.9316, 0.827, 0.8823], ["O", 0.1901, 0.0769, 0.8036], ["O", 0.3277, 0.1667, 0.9655], ["Nb", 0.7976, 0.2961, 0.9349], ["O", 0.29, 0.6405, 0.9618], ["O", 0.6629, 0.7789, 0.6169], ["Nb", 0.1957, 0.1152, 0.6935], ["N", 0.3396, 0.6463, 0.6193], ["Nb", 0.713, 0.8044, 0.816], ["O", 0.454, 0.0895, 0.8274], ["O", 0.2683, 0.2614, 0.7214], ["O", 0.4486, 0.3318, 0.8127], ["O", 0.01, 0.5446, 0.9594], ["O", 0.2176, 0.9883, 0.8583], ["Si", 0.6504, 0.935, 0.9311], ["Nb", 0.6109, 0.039, 0.7385], ["O", 0.8013, 0.9521, 0.8521], ["N", 0.944, 0.9353, 0.7545], ["Si", 0.0875, 0.9424, 0.6351], ["O", 0.5144, 0.0801, 0.6122], ["O", 0.1542, 0.4162, 0.7289], ["Nb", 0.8048, 0.5113, 0.7357], ["O", 0.439, 0.9685, 0.9633], ["O", 0.8383, 0.2356, 0.9673], ["O", 0.4128, 0.3165, 0.9212], ["O", 0.2465, 0.4476, 0.9051], ["O", 0.1638, 0.8177, 0.9657], ["O", 0.0271, 0.4559, 0.67], ["Nb", 0.3219, 0.8565, 0.9348], ["O", 0.6976, 0.6888, 0.8468], ["O", 0.9874, 0.8091, 0.6553], ["O", 0.1367, 0.6391, 0.7113], ["O", 0.4916, 0.7295, 0.675], ["O", 0.6219, 0.9825, 0.6466], ["O", 0.1656, 0.0813, 0.6546], ["O", 0.048, 0.0544, 0.9629], ["Nb", 0.5087, 0.461, 0.7836], ["Nb", 0.1249, 0.2999, 0.852], ["O", 0.2881, 0.4747, 0.6596], ["O", 0.1642, 0.7007, 0.6529], ["Nb", 0.4542, 0.5952, 0.6407], ["O", 0.6786, 0.5984, 0.9086], ["O", 0.0736, 0.1982, 0.7605], ["O", 0.8052, 0.0006, 0.7954], ["O", 0.3926, 0.1732, 0.6874], ["O", 0.6832, 0.9068, 0.9616], ["O", 0.1338, 0.9496, 0.7093], ["Nb", 0.791, 0.767, 0.6432], ["O", 0.4885, 0.8517, 0.9219], ["Si", 0.6499, 0.1284, 0.6317], ["N", 0.9096, 0.6721, 0.7127], ["Si", 0.0182, 0.6972, 0.9499], ["Nb", 0.3138, 0.139, 0.8317], ["O", 0.7979, 0.9007, 0.6681], ["Si", 0.21, 0.3241, 0.7446], ["O", 0.2431, 0.6647, 0.9125], ["O", 0.7181, 0.927, 0.7191], ["N", 0.7386, 0.9049, 0.9048], ["O", 0.9646, 0.9511, 0.6169], ["O", 0.6985, 0.3935, 0.7055], ["O", 0.5628, 0.8516, 0.8236], ["Nb", 0.2048, 0.1879, 0.9439], ["Nb", 0.1676, 0.4863, 0.937], ["N", 0.5706, 0.027, 0.6991], ["Si", 0.1041, 0.5268, 0.7356], ["Nb", 0.9868, 0.0389, 0.7933], ["Nb", 0.0262, 0.6271, 0.6779], ["O", 0.3458, 0.7921, 0.8649], ["O", 0.5081, 0.6684, 0.8811], ["Nb", 0.1541, 0.5052, 0.6392], ["O", 0.934, 0.4478, 0.7407], ["N", 0.1831, 0.3459, 0.9587], ["Nb", 0.4594, 0.9226, 0.8392], ["O", 0.3378, 0.4174, 0.7658], ["O", 0.6208, 0.0499, 0.8632], ["O", 0.1207, 0.363, 0.6148], ["O", 0.1342, 0.0788, 0.9101], ["O", 0.5499, 0.5067, 0.9629], ["N", 0.4757, 0.8863, 0.7594], ["O", 0.5639, 0.1773, 0.737], ["Nb", 0.2974, 0.8008, 0.7733], ["O", 0.8328, 0.6456, 0.6132], ["O", 0.3276, 0.9839, 0.9103], ["Si", 0.8357, 0.506, 0.6256], ["Nb", 0.0107, 0.8126, 0.7425], ["O", 0.98, 0.3812, 0.9206], ["Nb", 0.5889, 0.4295, 0.9322], ["Nb", 0.5708, 0.2071, 0.6943], ["O", 0.6424, 0.6163, 0.6577], ["Nb", 0.9016, 0.0575, 0.7324], ["O", 0.8491, 0.5321, 0.6582], ["O", 0.7093, 0.3693, 0.912], ["O", 0.1932, 0.8767, 0.758], ["O", 0.4674, 0.4762, 0.6151], ["O", 0.8766, 0.6863, 0.9613], ["O", 0.9643, 0.2199, 0.8748], ["Nb", 0.3292, 0.6209, 0.882], ["O", 0.2587, 0.2492, 0.8565], ["O", 0.8102, 0.1516, 0.7468], ["N", 0.6056, 0.6525, 0.7929], ["O", 0.6328, 0.4537, 0.7584], ["Nb", 0.7789, 0.0547, 0.8779], ["O", 0.1875, 0.9236, 0.6137], ["O", 0.309, 0.8253, 0.8109], ["N", 0.0815, 0.7658, 0.9185], ["Nb", 0.7353, 0.7462, 0.8845], ["O", 0.6708, 0.3415, 0.9606], ["O", 0.1868, 0.6089, 0.7635], ["O", 0.7964, 0.1816, 0.6157]]}, "structure_after_r2scan": {"lattice_angstrom": [[9.567, 5.524, 0.0], [-9.567, 5.524, 0.0], [0.0, 0.0, 48.515]], "sites_fractional": [["Ga", 0.9982, 0.4985, 0.5764], ["Ga", 0.1649, 0.8377, 0.5795], ["Ga", 0.9931, 0.9932, 0.5794], ["Ga", 0.1618, 0.3346, 0.5782], ["Ga", 0.3335, 0.6649, 0.5811], ["Ga", 0.3323, 0.1616, 0.5736], ["Ga", 0.4955, 0.4954, 0.5777], ["Ga", 0.6653, 0.8276, 0.5798], ["Ga", 0.5011, 0.005, 0.578], ["Ga", 0.6679, 0.331, 0.5776], ["Ga", 0.8305, 0.6618, 0.5753], ["Ga", 0.8275, 0.1667, 0.5795], ["N", 0.1688, 0.6704, 0.5668], ["N", 0.3319, 0.9969, 0.5638], ["N", 0.1635, 0.1642, 0.5671], ["N", 0.3297, 0.4982, 0.5648], ["N", 0.4999, 0.8333, 0.5672], ["N", 0.4985, 0.3296, 0.5651], ["N", 0.6626, 0.6617, 0.5644], ["N", 0.8301, 0.9984, 0.5665], ["N", 0.6663, 0.1673, 0.5633], ["N", 0.8331, 0.4981, 0.563], ["N", 0.9976, 0.8317, 0.5645], ["N", 0.9946, 0.3299, 0.5644], ["Ga", 0.1679, 0.6679, 0.5257], ["Ga", 0.3335, 0.9984, 0.524], ["Ga", 0.1649, 0.1664, 0.525], ["Ga", 0.3328, 0.5004, 0.525], ["Ga", 0.5, 0.833, 0.526], ["Ga", 0.5013, 0.334, 0.5244], ["Ga", 0.6661, 0.6665, 0.5246], ["Ga", 0.8323, 0.9999, 0.5258], ["Ga", 0.6673, 0.167, 0.5244], ["Ga", 0.8335, 0.4996, 0.5238], ["Ga", 0.0003, 0.8333, 0.5247], ["Ga", 0.9982, 0.3323, 0.5247], ["N", 0.0, 0.5, 0.5116], ["N", 0.1667, 0.8333, 0.5116], ["N", 0.0, 0.0, 0.5116], ["N", 0.1667, 0.3333, 0.5116], ["N", 0.3333, 0.6667, 0.5116], ["N", 0.3333, 0.1667, 0.5116], ["N", 0.5, 0.5, 0.5116], ["N", 0.6667, 0.8333, 0.5116], ["N", 0.5, 0.0, 0.5116], ["N", 0.6667, 0.3333, 0.5116], ["N", 0.8333, 0.6667, 0.5116], ["N", 0.8333, 0.1667, 0.5116], ["Ga", 0.0, 0.5, 0.4713], ["Ga", 0.1667, 0.8333, 0.4713], ["Ga", 0.0, 0.0, 0.4713], ["Ga", 0.1667, 0.3333, 0.4713], ["Ga", 0.3333, 0.6667, 0.4713], ["Ga", 0.3333, 0.1667, 0.4713], ["Ga", 0.5, 0.5, 0.4713], ["Ga", 0.6667, 0.8333, 0.4713], ["Ga", 0.5, 0.0, 0.4713], ["Ga", 0.6667, 0.3333, 0.4713], ["Ga", 0.8333, 0.6667, 0.4713], ["Ga", 0.8333, 0.1667, 0.4713], ["N", 0.1667, 0.6667, 0.4581], ["N", 0.3333, 1.0, 0.4581], ["N", 0.1667, 0.1667, 0.4581], ["N", 0.3333, 0.5, 0.4581], ["N", 0.5, 0.8333, 0.4581], ["N", 0.5, 0.3333, 0.4581], ["N", 0.6667, 0.6667, 0.4581], ["N", 0.8333, 1.0, 0.4581], ["N", 0.6667, 0.1667, 0.4581], ["N", 0.8333, 0.5, 0.4581], ["N", 0.0, 0.8333, 0.4581], ["N", 1.0, 0.3333, 0.4581], ["Ga", 0.1667, 0.6667, 0.4177], ["Ga", 0.3333, 1.0, 0.4177], ["Ga", 0.1667, 0.1667, 0.4177], ["Ga", 0.3333, 0.5, 0.4177], ["Ga", 0.5, 0.8333, 0.4177], ["Ga", 0.5, 0.3333, 0.4177], ["Ga", 0.6667, 0.6667, 0.4177], ["Ga", 0.8333, 1.0, 0.4177], ["Ga", 0.6667, 0.1667, 0.4177], ["Ga", 0.8333, 0.5, 0.4177], ["Ga", 0.0, 0.8333, 0.4177], ["Ga", 1.0, 0.3333, 0.4177], ["N", 0.0, 0.5, 0.4045], ["N", 0.1667, 0.8333, 0.4045], ["N", 0.0, 0.0, 0.4045], ["N", 0.1667, 0.3333, 0.4045], ["N", 0.3333, 0.6667, 0.4045], ["N", 0.3333, 0.1667, 0.4045], ["N", 0.5, 0.5, 0.4045], ["N", 0.6667, 0.8333, 0.4045], ["N", 0.5, 0.0, 0.4045], ["N", 0.6667, 0.3333, 0.4045], ["N", 0.8333, 0.6667, 0.4045], ["N", 0.8333, 0.1667, 0.4045], ["Ga", 0.0, 0.5, 0.3642], ["Ga", 0.1667, 0.8333, 0.3642], ["Ga", 0.0, 0.0, 0.3642], ["Ga", 0.1667, 0.3333, 0.3642], ["Ga", 0.3333, 0.6667, 0.3642], ["Ga", 0.3333, 0.1667, 0.3642], ["Ga", 0.5, 0.5, 0.3642], ["Ga", 0.6667, 0.8333, 0.3642], ["Ga", 0.5, 0.0, 0.3642], ["Ga", 0.6667, 0.3333, 0.3642], ["Ga", 0.8333, 0.6667, 0.3642], ["Ga", 0.8333, 0.1667, 0.3642], ["N", 0.1667, 0.6667, 0.351], ["N", 0.3333, 1.0, 0.351], ["N", 0.1667, 0.1667, 0.351], ["N", 0.3333, 0.5, 0.351], ["N", 0.5, 0.8333, 0.351], ["N", 0.5, 0.3333, 0.351], ["N", 0.6667, 0.6667, 0.351], ["N", 0.8333, 1.0, 0.351], ["N", 0.6667, 0.1667, 0.351], ["N", 0.8333, 0.5, 0.351], ["N", 0.0, 0.8333, 0.351], ["N", 1.0, 0.3333, 0.351], ["H", 0.3333, 1.0, 0.33], ["H", 0.1667, 0.1667, 0.33], ["H", 0.3333, 0.5, 0.33], ["H", 0.5, 0.8333, 0.33], ["H", 0.6667, 0.6667, 0.33], ["H", 0.6667, 0.1667, 0.33], ["H", 0.8333, 0.5, 0.33], ["H", 0.0, 0.8333, 0.33], ["H", 1.0, 0.3333, 0.33], ["Ga", 0.0019, 0.504, 0.0003], ["Ga", 0.1706, 0.836, 0.0038], ["Ga", 0.0055, 0.0054, 0.0001], ["Ga", 0.1703, 0.3353, 0.9988], ["Ga", 0.3294, 0.6624, 0.9992], ["Ga", 0.3352, 0.1679, 0.0031], ["Ga", 0.5069, 0.5005, 0.9992], ["Ga", 0.6689, 0.8397, 0.9988], ["Ga", 0.4947, 0.9954, 0.9997], ["Ga", 0.6676, 0.3317, 0.9995], ["Ga", 0.8382, 0.6701, 0.9989], ["Ga", 0.8337, 0.1692, 0.0021], ["N", 0.1677, 0.6659, 0.0148], ["N", 0.3353, 0.0021, 0.0149], ["N", 0.1691, 0.1717, 0.0144], ["N", 0.3389, 0.5003, 0.0122], ["N", 0.4979, 0.8296, 0.0125], ["N", 0.5045, 0.3347, 0.0138], ["N", 0.672, 0.6727, 0.0116], ["N", 0.8371, 0.0031, 0.013], ["N", 0.6614, 0.1626, 0.0134], ["N", 0.8334, 0.5003, 0.0128], ["N", 0.0017, 0.8375, 0.0137], ["N", 0.0051, 0.3387, 0.013], ["Ga", 0.167, 0.6658, 0.0541], ["Ga", 0.3343, 0.0005, 0.0544], ["Ga", 0.1665, 0.1677, 0.0539], ["Ga", 0.3341, 0.4999, 0.0527], ["Ga", 0.4994, 0.8325, 0.0529], ["Ga", 0.5013, 0.3341, 0.0536], ["Ga", 0.6676, 0.6678, 0.0525], ["Ga", 0.8339, 0.0, 0.0533], ["Ga", 0.6649, 0.166, 0.0534], ["Ga", 0.8333, 0.5, 0.0531], ["Ga", 0.9994, 0.8339, 0.0536], ["Ga", 0.0017, 0.3348, 0.0533], ["N", 0.0, 0.5, 0.0667], ["N", 0.1667, 0.8333, 0.0667], ["N", 0.0, 0.0, 0.0667], ["N", 0.1667, 0.3333, 0.0667], ["N", 0.3333, 0.6667, 0.0667], ["N", 0.3333, 0.1667, 0.0667], ["N", 0.5, 0.5, 0.0667], ["N", 0.6667, 0.8333, 0.0667], ["N", 0.5, 0.0, 0.0667], ["N", 0.6667, 0.3333, 0.0667], ["N", 0.8333, 0.6667, 0.0667], ["N", 0.8333, 0.1667, 0.0667], ["Ga", 0.0, 0.5, 0.1071], ["Ga", 0.1667, 0.8333, 0.1071], ["Ga", 0.0, 0.0, 0.1071], ["Ga", 0.1667, 0.3333, 0.1071], ["Ga", 0.3333, 0.6667, 0.1071], ["Ga", 0.3333, 0.1667, 0.1071], ["Ga", 0.5, 0.5, 0.1071], ["Ga", 0.6667, 0.8333, 0.1071], ["Ga", 0.5, 0.0, 0.1071], ["Ga", 0.6667, 0.3333, 0.1071], ["Ga", 0.8333, 0.6667, 0.1071], ["Ga", 0.8333, 0.1667, 0.1071], ["N", 0.1667, 0.6667, 0.1203], ["N", 0.3333, 1.0, 0.1203], ["N", 0.1667, 0.1667, 0.1203], ["N", 0.3333, 0.5, 0.1203], ["N", 0.5, 0.8333, 0.1203], ["N", 0.5, 0.3333, 0.1203], ["N", 0.6667, 0.6667, 0.1203], ["N", 0.8333, 1.0, 0.1203], ["N", 0.6667, 0.1667, 0.1203], ["N", 0.8333, 0.5, 0.1203], ["N", 0.0, 0.8333, 0.1203], ["N", 1.0, 0.3333, 0.1203], ["Ga", 0.1667, 0.6667, 0.1606], ["Ga", 0.3333, 1.0, 0.1606], ["Ga", 0.1667, 0.1667, 0.1606], ["Ga", 0.3333, 0.5, 0.1606], ["Ga", 0.5, 0.8333, 0.1606], ["Ga", 0.5, 0.3333, 0.1606], ["Ga", 0.6667, 0.6667, 0.1606], ["Ga", 0.8333, 1.0, 0.1606], ["Ga", 0.6667, 0.1667, 0.1606], ["Ga", 0.8333, 0.5, 0.1606], ["Ga", 0.0, 0.8333, 0.1606], ["Ga", 1.0, 0.3333, 0.1606], ["N", 0.0, 0.5, 0.1738], ["N", 0.1667, 0.8333, 0.1738], ["N", 0.0, 0.0, 0.1738], ["N", 0.1667, 0.3333, 0.1738], ["N", 0.3333, 0.6667, 0.1738], ["N", 0.3333, 0.1667, 0.1738], ["N", 0.5, 0.5, 0.1738], ["N", 0.6667, 0.8333, 0.1738], ["N", 0.5, 0.0, 0.1738], ["N", 0.6667, 0.3333, 0.1738], ["N", 0.8333, 0.6667, 0.1738], ["N", 0.8333, 0.1667, 0.1738], ["Ga", 0.0, 0.5, 0.2141], ["Ga", 0.1667, 0.8333, 0.2141], ["Ga", 0.0, 0.0, 0.2141], ["Ga", 0.1667, 0.3333, 0.2141], ["Ga", 0.3333, 0.6667, 0.2141], ["Ga", 0.3333, 0.1667, 0.2141], ["Ga", 0.5, 0.5, 0.2141], ["Ga", 0.6667, 0.8333, 0.2141], ["Ga", 0.5, 0.0, 0.2141], ["Ga", 0.6667, 0.3333, 0.2141], ["Ga", 0.8333, 0.6667, 0.2141], ["Ga", 0.8333, 0.1667, 0.2141], ["N", 0.1667, 0.6667, 0.2273], ["N", 0.3333, 1.0, 0.2273], ["N", 0.1667, 0.1667, 0.2273], ["N", 0.3333, 0.5, 0.2273], ["N", 0.5, 0.8333, 0.2273], ["N", 0.5, 0.3333, 0.2273], ["N", 0.6667, 0.6667, 0.2273], ["N", 0.8333, 1.0, 0.2273], ["N", 0.6667, 0.1667, 0.2273], ["N", 0.8333, 0.5, 0.2273], ["N", 0.0, 0.8333, 0.2273], ["N", 1.0, 0.3333, 0.2273], ["H", 0.3333, 1.0, 0.2484], ["H", 0.1667, 0.1667, 0.2484], ["H", 0.3333, 0.5, 0.2484], ["H", 0.5, 0.8333, 0.2484], ["H", 0.6667, 0.6667, 0.2484], ["H", 0.6667, 0.1667, 0.2484], ["H", 0.8333, 0.5, 0.2484], ["H", 0.0, 0.8333, 0.2484], ["H", 1.0, 0.3333, 0.2484], ["O", 0.0552, 0.1779, 0.8233], ["Nb", 0.6315, 0.8885, 0.6798], ["O", 0.6465, 0.2037, 0.6592], ["Nb", 0.1322, 0.8999, 0.8954], ["O", 0.2271, 0.4638, 0.8508], ["O", 0.9852, 0.5054, 0.6148], ["O", 0.9144, 0.6312, 0.7678], ["O", 0.0204, 0.0861, 0.7041], ["O", 0.7033, 0.3669, 0.6142], ["O", 0.7179, 0.0738, 0.9197], ["O", 0.9221, 0.8323, 0.8116], ["O", 0.9338, 0.7946, 0.885], ["O", 0.1945, 0.0454, 0.8058], ["O", 0.3284, 0.1662, 0.9652], ["Nb", 0.7788, 0.2634, 0.9342], ["O", 0.2845, 0.6297, 0.9618], ["O", 0.6657, 0.7764, 0.6164], ["Nb", 0.2002, 0.0823, 0.696], ["N", 0.3351, 0.6355, 0.6199], ["Nb", 0.7199, 0.7663, 0.8185], ["O", 0.4557, 0.054, 0.8295], ["O", 0.2696, 0.2169, 0.7259], ["O", 0.4575, 0.2988, 0.815], ["O", 0.0156, 0.5378, 0.961], ["O", 0.2176, 0.9554, 0.8595], ["Si", 0.65, 0.9065, 0.9315], ["Nb", 0.62, 0.0186, 0.7399], ["O", 0.8054, 0.9117, 0.8546], ["N", 0.9432, 0.8995, 0.7557], ["Si", 0.0896, 0.9381, 0.6355], ["O", 0.5124, 0.0707, 0.6127], ["O", 0.1531, 0.3715, 0.732], ["Nb", 0.8151, 0.4792, 0.7401], ["O", 0.4438, 0.9572, 0.9632], ["O", 0.8284, 0.2077, 0.9661], ["O", 0.3957, 0.3034, 0.9201], ["O", 0.2161, 0.4094, 0.9043], ["O", 0.1688, 0.8136, 0.9663], ["O", 0.0171, 0.4162, 0.6696], ["Nb", 0.3242, 0.8372, 0.9354], ["O", 0.6996, 0.6499, 0.849], ["O", 0.9822, 0.8058, 0.6546], ["O", 0.1371, 0.589, 0.713], ["O", 0.4888, 0.7127, 0.6754], ["O", 0.614, 0.9652, 0.6471], ["O", 0.1751, 0.0692, 0.6564], ["O", 0.0486, 0.0465, 0.9631], ["Nb", 0.5133, 0.4248, 0.7857], ["Nb", 0.1317, 0.2689, 0.8557], ["O", 0.2884, 0.4598, 0.6592], ["O", 0.156, 0.6724, 0.6571], ["Nb", 0.4538, 0.5871, 0.641], ["O", 0.6867, 0.5646, 0.9105], ["O", 0.0752, 0.1597, 0.7643], ["O", 0.8106, 0.9704, 0.7988], ["O", 0.4, 0.1534, 0.6902], ["O", 0.683, 0.8837, 0.9622], ["O", 0.1408, 0.9123, 0.7099], ["Nb", 0.7938, 0.7636, 0.6426], ["O", 0.4878, 0.8283, 0.9229], ["Si", 0.6459, 0.1126, 0.6324], ["N", 0.9176, 0.6382, 0.7154], ["Si", 0.0245, 0.6897, 0.9509], ["Nb", 0.3204, 0.1095, 0.8333], ["O", 0.8005, 0.8976, 0.6677], ["Si", 0.2115, 0.283, 0.7483], ["O", 0.2485, 0.6401, 0.9123], ["O", 0.7177, 0.8999, 0.7193], ["N", 0.7354, 0.8673, 0.9064], ["O", 0.9729, 0.9562, 0.617], ["O", 0.7254, 0.3693, 0.7074], ["O", 0.5695, 0.8139, 0.8252], ["Nb", 0.2012, 0.1794, 0.943], ["Nb", 0.1526, 0.4732, 0.9372], ["N", 0.584, 0.016, 0.7], ["Si", 0.1094, 0.4867, 0.7387], ["Nb", 0.99, 0.0106, 0.796], ["Nb", 0.0184, 0.5824, 0.6815], ["O", 0.3549, 0.7597, 0.8657], ["O", 0.5041, 0.6218, 0.8847], ["Nb", 0.1511, 0.4848, 0.6396], ["O", 0.9418, 0.4138, 0.7462], ["N", 0.1752, 0.3358, 0.9584], ["Nb", 0.4679, 0.8887, 0.8401], ["O", 0.3404, 0.3808, 0.7688], ["O", 0.6305, 0.0178, 0.863], ["O", 0.1195, 0.3476, 0.6144], ["O", 0.1316, 0.0558, 0.9105], ["O", 0.543, 0.4856, 0.9627], ["N", 0.4835, 0.8621, 0.7599], ["O", 0.5712, 0.155, 0.7391], ["Nb", 0.3047, 0.7689, 0.7741], ["O", 0.8365, 0.64, 0.6133], ["O", 0.3307, 0.9648, 0.9105], ["Si", 0.8396, 0.5008, 0.6261], ["Nb", 0.0173, 0.7822, 0.7442], ["O", 0.9599, 0.3719, 0.9209], ["Nb", 0.5731, 0.3977, 0.9325], ["Nb", 0.5808, 0.191, 0.6958], ["O", 0.6464, 0.612, 0.6572], ["Nb", 0.9005, 0.0187, 0.7337], ["O", 0.8519, 0.52, 0.6588], ["O", 0.6612, 0.3035, 0.9119], ["O", 0.1988, 0.8445, 0.7596], ["O", 0.4716, 0.4728, 0.6149], ["O", 0.8844, 0.6825, 0.962], ["O", 0.9678, 0.1841, 0.8781], ["Nb", 0.3288, 0.5845, 0.8826], ["O", 0.2673, 0.2194, 0.8588], ["O", 0.8163, 0.1165, 0.7499], ["N", 0.6095, 0.6136, 0.7954], ["O", 0.6406, 0.4187, 0.7609], ["Nb", 0.7839, 0.0206, 0.8794], ["O", 0.1868, 0.9136, 0.6142], ["O", 0.3193, 0.7929, 0.8114], ["N", 0.0937, 0.7446, 0.9194], ["Nb", 0.7393, 0.7131, 0.8865], ["O", 0.6722, 0.3296, 0.9609], ["O", 0.2014, 0.576, 0.7651], ["O", 0.7917, 0.1654, 0.6161]]}, "definitions": "The barrier for holes is the channel's valence edge less the insulator's, and that for electrons is the insulator's conduction edge less the channel's. By our own rule, the glass's valence edge passes over one filled level for every 20 anions, which in oxides usually puts it 0.2 to 0.7 eV under the highest, and with nitrogen can put it further. Its conduction edge passes over up to as many empty levels that are spread over fewer than ten atoms.", "run_times": ["r²SCAN and HSE06 on the channel's crystal (4 atoms): 11 s on 16 vCPUs (Intel Xeon).", "melt, quench and vibrations of the glass with PET-MAD, 6 runs (102 atoms): 1,861 to 2,656 s each on 4 vCPUs (AMD EPYC).", "r²SCAN relaxation of the glass in the DFT code, 5 runs (102 atoms): 194 to 635 s each on 16 vCPUs (AMD EPYC).", "levels of the glass in the DFT code, once with HSE06 and twice with dielectric-dependent PBE0, 5 runs (102 atoms): 323 to 523 s each on 16 vCPUs (AMD EPYC).", "r²SCAN relaxation of the glass in the DFT code, with no result: 286 s on 16 vCPUs (AMD EPYC).", "melt and quench of the insulator on the channel with PET-MAD, 10 runs (288 atoms): 863 to 3,225 s each on 16 vCPUs (AMD EPYC, Intel Xeon).", "r²SCAN relaxation of the stack in the DFT code, 10 runs (378 atoms): 411 to 920 s each on 16 vCPUs (AMD EPYC, Intel Xeon)."]}